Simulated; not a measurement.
{"formula": "Cu2CdSnSe2S2", "space_group": "Fmm2", "property": "point defect", "of": {"defect": "Se vacancy"}, "method": {"name": "DD-RSH-CAM supercell at one k-point, with the atoms held where r²SCAN left them after a search in PBEsol, and corrected for its size", "program": "VASP 6.6.1, with our DFT code for the band gap and the permittivities, and pydefect 0.10.1 for the correction", "known_error": "Seven anion vacancies' levels were 0.2 eV from measured ones on average."}, "notes": ["The remaining notes are on the crystal's structure and ground state.", "r²SCAN puts Cu's and Ag's filled d levels too high, so such a compound's gap is typically 0.6 to 1.1 eV too narrow, and can close."], "caution": "Some of these results are doubtful; see the notes after them.", "values": {"host_band_gap_eV": 1.14, "stable_charges": [0], "further_charges_may_be_stable": true, "transition_levels": []}, "structure": {"cell": {"a": 8.08, "b": 8.071, "c": 11.194}, "sites": [["Cu", "8b", 0.25, 0.25, 0], ["Cd", "4a", 0, 0, 0.2282], ["Sn", "4a", 0, 0, 0.7345], ["Se", "8d", 0.2464, 0, 0.8776], ["S", "8c", 0, 0.2393, 0.5976]], "relaxed_in": "r²SCAN", "starting_structure": "a calculated one from the Open Quantum Materials Database"}, "ground_state": {"method": "r²SCAN", "program": "our DFT code", "energy_above_hull_meV_per_atom": 20, "magnetic_order": "none"}, "notes_on_the_results": {"notes": ["Those differ slightly, which adds to the error of any difference between the runs, and can by itself fail a check.", "Charges from +2 to 0 were calculated, in a supercell of 48 atoms whose images lie 10.6 Å apart. There, at one mean-value k-point, away from Γ, VASP relaxed six defect structures with PBEsol, and then, with r²SCAN, the best at each charge that the defect held. A relaxation stops, often at its first step in the second functional, once it is predicted to gain under 4 meV more in the first or 8 meV in the second, and that gain is counted. One that runs out of steps may have up to 50 meV left. The size correction (after Kumagai and Oba) uses a static permittivity of 12.5 to 12.8 by axis, from our DFT code's perturbation theory with r²SCAN. That functional gives this crystal a direct gap of only 0.19 eV, so the permittivity is a rough one, from a coarse k-mesh that avoids the points of high symmetry.", "VASP then ran DD-RSH-CAM on one of the defect's structures and on the perfect cell, with the atoms held. Those are the states that were stable in r²SCAN or might become so, and the hybrid hasn't tested any other charge. The valence-band top is the perfect cell's highest level, moved by r²SCAN's step from its k-point to the true top, and the gap of 1.1 eV is DD-RSH-CAM's by our DFT code. These values leave out spin–orbit coupling, which narrows the ground state's gap by 0.02 eV. DD-RSH-CAM's share of exact exchange falls from 100% at short range to 9% at long range, which is the inverse of the crystal's electronic permittivity, and is half way between at 0.4 Å. In our tests DD-RSH-CAM gives Cu₂O its measured gap, but makes those of CuCl, CuBr and CuI 0.5 to 0.8 eV too wide.", "The defect is neutral at every Fermi level, with no level found in the gap. No positive state was found to be stable in the gap. No negative state was found to be stable in the gap.", "Counting from the valence-band top, the study from r²SCAN's energies, in HSE06's gap of 0.9 eV, has no level in the gap.", "At a charge of 0, its 2 nearest Cu (at first 2.44 Å away) move about 0.55 Å outwards, its nearest Sn (at first 2.56 Å away) moves about 0.45 Å inwards, and its nearest Cd (at first 2.64 Å away) moves about 0.3 Å inwards.", "No run was made at a negative charge, since the search stops where PBEsol shows no level of the defect's own for more electrons, so such a state isn't ruled out."]}, "run_times": {"this_property": ["Our DFT code, r²SCAN DFPT permittivity and Born charges with their ground state (8 atoms, 200 k-points, 10×10×10 k-mesh for the density and further k-points of its own for the field's response): 86 s on 16 vCPUs (AMD EPYC).", "Our DFT code, RPA@r²SCAN dielectric matrix at one q-point with its ground state (8 atoms, 4 k-points, 761 empty bands, 150 eV screening cutoff): 35 s on 16 vCPUs (AMD EPYC).", "Our DFT code, DD-RSH-CAM single point (8 atoms, 75 k-points): 86 s on 16 vCPUs (AMD EPYC).", "Our DFT code, DD-RSH-CAM's screened stand-in single point with band energies (8 atoms, 75 k-points, bands at 2 k-points): 78 s on 16 vCPUs (AMD EPYC).", "Our DFT code, r²SCAN single point (8 atoms, 4×4×4 k-mesh): 8 s on 4 vCPUs (AMD EPYC).", "Our DFT code, HSE06 single point with band energies, 2 runs (8 atoms, 75 k-points): 71 s (bands at 2 k-points) and 96 s (bands at 4 k-points) on 16 vCPUs (AMD EPYC).", "Our DFT code, HSE06 single point (8 atoms, 75 k-points): 55 s on 16 vCPUs (AMD EPYC).", "Our DFT code, r²SCAN single point with band energies (8 atoms, 5×5×5 k-mesh, bands at 4 k-points): 13 s on 4 vCPUs (AMD EPYC).", "Our DFT code, r²SCAN DFPT permittivity and Born charges with their ground state (8 atoms, 4×4×4 k-mesh): 3.3 min on 16 vCPUs (AMD EPYC).", "Our DFT code, r²SCAN DFPT Γ-point phonons with their ground state (8 atoms, 4×4×4 k-mesh): 11 min on 16 vCPUs (AMD EPYC).", "pydefect, finite-size charge corrections, 3 runs: 2 to 3 s each on 4 vCPUs (AMD EPYC), summing to 7 s.", "Its runs, timed or not, include those on the perfect crystal, and the semilocal search for the defect's structures."]}}